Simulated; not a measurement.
{"formula": "Zr6FeGa2", "space_group": "P-62m", "property": "altermagnetism and spin splitting", "method": {"name": "r²SCAN", "program": "dft", "known_error": "Its classing of a given order agreed with a second analysis for all 137 antiferromagnets in our tests, so it is as sure as the calculated order and structure."}, "notes": ["The remaining notes are on the crystal's structure and ground state.", "r²SCAN puts the magnetic metals Cr, Fe and Co too low in energy beside many of their compounds, so one that has been made can seem unstable, most of all where that element is among its competing phases.", "r²SCAN can give a metal moments that are too large, or that the real one lacks, and can choose the wrong order."], "structure": {"cell": {"a": 7.844, "c": 3.363}, "sites": [["Zr", "3f", 0.4021, 0, 0], ["Zr", "3g", 0.7501, 0, 0.5], ["Fe", "1a", 0, 0, 0], ["Ga", "2d", "1/3", "2/3", 0.5]], "relaxed_in": "r²SCAN", "starting_structure": "a calculated one from the Materials Project"}, "values": {"is_altermagnet": false, "largest_spin_moment_within_a_sphere_μB": 1.37}, "ground_state": {"method": "r²SCAN", "program": "dft", "energy_above_hull_meV_per_atom": 40, "magnetic_order": "antiferromagnetic"}, "notes_on_the_results": {"notes": ["In the calculated order, spins are parallel out to 6.73 Å, and opposed in 2/3 of the Fe–Fe pairs at 7.84 Å and in 2/3 at 8.53 Å. The real crystal's pattern can be another.", "It isn't an altermagnet, since a translation takes one spin's atoms to the other's, which makes the two spins' bands the same at every k-point. None of the orders that were searched is one."]}}